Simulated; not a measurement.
{"formula": "NiRh2Zn8", "space_group": "Immm", "property": "orbital make-up of the electronic states", "method": {"name": "r²SCAN, with Löwdin's projections of the states", "program": "our DFT code", "known_error": "In our tests on 61 crystals, our DFT code and VASP agreed within 0.05 eV on a centre and 1 point on a share nine times in ten, but another choice of orbitals often changes a share by 10 to 60% of itself, and typically moves a centre by 0.1 eV, or by 0.3 for an early metal's d and 0.7 for a metal's p."}, "notes": ["Our DFT code projects the states on free atoms' orbitals, made orthogonal by Löwdin's method, and our own script averages over energy, so counts and shares are approximate.", "A shell's centre is the mean energy of the middle 80% of its filled states, over all its element's atoms, and its marks are the means around their 10% and 90% points. Its count includes its share of the bonds, so a formally empty shell has one too.", "In our tests against measurement (in arXiv:1505.05245 and arXiv:2007.11150), r²SCAN put the d states of Zn and Cd 1.6 to 3.2 eV too high.", "Energies are from the Fermi level, and states are counted down to −12 eV, or −17 for Zn 3d. A shell may have gaps between its marks, so its centre is a mean and needn't be a level. Weight in a distant band can pull a mark far out, and the centre too.", "Densities of states are of both spins, and are converged to about 5%, except beside narrow peaks and in dips. Those at the Fermi level are averaged over about 0.1 eV, so beside a steep edge they take in its tail."], "caution": "Some of these results are doubtful; see the notes after them.", "values": {"filled_shells": {"Ni 3d": {"electrons_per_atom": 9.1, "centre_eV": -1.83, "lower_mark_eV": -3.1, "upper_mark_eV": -1.1}, "Rh 4d": {"electrons_per_atom": 8.9, "centre_eV": -2.38, "lower_mark_eV": -5.0, "upper_mark_eV": -1.1}, "Zn 3d": {"electrons_per_atom": 10.0, "centre_eV": -7.51, "lower_mark_eV": -8.1, "upper_mark_eV": -6.9}}, "states_at_the_fermi_level_per_eV_per_atom": 0.31, "mean_states_per_eV_per_atom_in_ranges_from_the_fermi_level": {"−1.5 to 0 eV": 0.54, "−0.3 to 0 eV": 0.3, "0 to 0.3 eV": 0.34, "0 to 1.5 eV": 0.28}, "shares_at_the_fermi_level_percent": {"Rh 4d": 26, "Ni 3d": 13, "Zn 3d": 2, "the rest": 59}, "states_at_the_fermi_level_per_eV_per_atom_of_its_element": {"Ni 3d": 0.46, "Rh 4d": 0.44, "Zn 3d": 0.008}}, "structure": {"cell": {"a": 4.071, "b": 6.595, "c": 11.171}, "sites": [["Ni", "2a", 0, 0, 0], ["Rh", "4i", 0, 0, 0.2912], ["Zn", "4h", 0, 0.1906, 0.5], ["Zn", "4j", 0.5, 0, 0.1428], ["Zn", "8l", 0, 0.2919, 0.1421]], "relaxed_in": "r²SCAN", "starting_structure": "a calculated one from the Alexandria database"}, "ground_state": {"method": "r²SCAN", "program": "our DFT code", "energy_above_hull_meV_per_atom": 79, "magnetic_order": "none"}, "repeats": [{"of": "the analysis of the shells", "report": ["Our own script projected VASP's r²SCAN states of our DFT code's structure on free atoms' orbitals, made orthogonal by Löwdin's method, so counts and shares are approximate.", "Filled states per atom, of the shells that this analysis covers, with their centre, and in brackets their mean energies around the 10% and the 90% mark: Ni 3d, 9.1 electrons at −1.83 eV (−3.07 to −1.07); Rh 4d, 8.9 electrons at −2.38 eV (−4.93 to −1.05); Zn 3d, 10.0 electrons at −7.53 eV (−8.14 to −6.92).", "Energies are from the Fermi level, and states are counted down to −12 eV, or −17 for Zn 3d. A shell may have gaps between its marks, and a little weight in a distant band can pull either one far out."]}, {"of": "the analysis of the Fermi level", "report": ["Our own script projected VASP's r²SCAN states of our DFT code's structure on free atoms' orbitals, made orthogonal by Löwdin's method, so counts and shares are approximate.", "States at the Fermi level, per eV and per atom of each element: Ni 3d 0.469, Rh 4d 0.451 and Zn 3d 0.007. So the states there are 13% Ni 3d, 26% Rh 4d, 2% Zn 3d and 59% in other orbitals.", "All the states, of both spins, per eV and atom: 0.319 at the Fermi level. Below it they average 0.302 over 0.3 eV and 0.540 over 1.5 eV, and above it 0.344 and 0.277.", "Within 1.5 eV of the Fermi level, and averaged over about 0.1 eV, that density is highest (1.29) at the lower end of that range. It is lowest (0.23) at +0.80 eV."]}], "notes_on_the_results": {"notes": ["Within 1.5 eV of the Fermi level the density of states, per eV and atom and averaged over about 0.1 eV, is highest (1.27) at the lower end of that range. Within 1.5 eV of the Fermi level it is lowest (0.23) at +0.80 eV.", "The rest of the states lies in shells that aren't named, such as most elements' outer s, or in no orbital, as between the atoms. At the Fermi level it is so large that the named shells are a poor description. Most metals' empty p shells aren't projected on, so their neighbours' counts and shares take in part of that weight."]}, "run_times": {"this_property": ["Our DFT code, r²SCAN single point with density of states (11 atoms, 9×9×9 k-mesh, 17×17×17 k-mesh for the density of states): 41 s on 16 vCPUs (AMD EPYC)."]}}